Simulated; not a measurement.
{"material": "amorphous Si₆₃Ca₃₇ oxynitride with 52% N", "nominal_atomic_percent": {"Ca": 16.13, "N": 29.33, "O": 27.07, "Si": 27.47}, "how_its_cells_were_made": "The learned potential PET-MAD-S 1.6 cooled 6 melts of about 102 atoms (starting temperature 3600 to 4300 K) at 79 to 95 K/ps, with its pressure corrected to DFT's, to 45% of their starting temperature, and then to 300 K in a few ps. VASP, in r²SCAN+rVV10 without spin, then relaxed each glass's atoms and volume at 0 K. Springs kept the hot anions from pairing. So fast a quench leaves more disorder than a real glass has, and the composition may really crystallise or unmix.", "cell": "Number 6 of 6. One cell's values scatter about the glass's.", "atoms_in_the_cell": {"Ca": 16, "N": 30, "O": 27, "Si": 28}, "structure": {"method": "A learned potential's quench, last relaxed in r²SCAN+rVV10 by our DFT code.", "cubic_cell_side_angstrom": 10.991, "positions_angstrom": {"Ca": [[1.26, 2.46, 6.72], [5.0, 0.73, 6.54], [5.63, 4.42, 10.81], [9.48, 5.61, 8.61], [2.94, 7.77, 4.08], [2.07, 9.42, 0.99], [8.7, 10.73, 5.52], [4.06, 4.33, 5.49], [6.27, 7.22, 7.37], [10.32, 3.79, 3.63], [0.93, 10.1, 6.47], [6.28, 8.73, 1.96], [2.18, 2.41, 1.57], [6.83, 0.29, 9.53], [9.91, 8.7, 10.94], [1.46, 7.25, 8.74]], "N": [[7.95, 4.24, 7.41], [7.59, 4.2, 1.69], [2.99, 7.36, 10.76], [10.79, 10.33, 4.11], [2.32, 0.07, 10.34], [8.94, 2.07, 9.11], [10.08, 4.29, 10.37], [5.47, 7.85, 4.25], [8.75, 10.46, 8.06], [5.52, 4.74, 3.52], [4.77, 9.61, 10.02], [7.41, 6.69, 2.8], [9.18, 2.03, 0.92], [6.87, 2.11, 2.84], [5.28, 0.27, 2.34], [1.47, 7.28, 2.16], [8.22, 7.72, 8.7], [0.39, 0.79, 8.2], [4.41, 3.09, 1.45], [6.47, 10.76, 4.85], [8.13, 4.0, 4.53], [8.17, 10.46, 2.84], [0.18, 6.31, 6.99], [2.34, 0.21, 2.67], [0.22, 1.79, 2.79], [10.04, 5.74, 1.86], [0.32, 1.77, 10.85], [6.49, 1.95, 0.22], [10.97, 6.72, 4.47], [5.28, 9.19, 6.7]], "O": [[9.25, 1.73, 6.7], [4.01, 10.09, 4.53], [3.67, 2.6, 6.91], [10.93, 6.76, 10.41], [2.22, 2.49, 9.04], [9.93, 8.33, 2.38], [2.59, 5.93, 5.49], [7.57, 8.95, 0.05], [3.9, 9.02, 2.2], [7.96, 6.35, 0.09], [1.53, 0.93, 5.24], [1.5, 5.04, 0.67], [5.79, 7.1, 9.95], [3.14, 10.29, 7.89], [6.33, 5.72, 5.63], [9.68, 8.61, 6.4], [8.62, 6.37, 5.99], [0.62, 4.12, 5.4], [10.49, 10.53, 1.34], [3.85, 7.66, 8.32], [3.81, 5.72, 1.74], [4.49, 1.16, 9.0], [4.51, 3.94, 9.07], [2.94, 3.83, 3.53], [10.8, 8.82, 8.75], [6.72, 1.7, 7.55], [2.47, 8.51, 6.25]], "Si": [[6.24, 6.39, 3.97], [5.46, 9.36, 5.03], [4.31, 7.99, 9.93], [3.79, 2.64, 8.56], [9.77, 9.94, 2.82], [3.68, 10.74, 9.45], [9.86, 2.67, 10.43], [7.0, 3.82, 3.32], [6.81, 0.35, 3.3], [8.06, 2.59, 7.64], [7.38, 7.62, 10.17], [2.44, 6.4, 1.06], [9.33, 8.9, 8.07], [8.26, 5.8, 1.67], [9.72, 0.86, 8.12], [1.3, 1.17, 9.59], [7.82, 4.92, 5.89], [1.01, 5.67, 5.61], [10.58, 1.21, 1.35], [10.91, 7.03, 2.76], [1.01, 0.55, 3.74], [10.89, 5.4, 0.32], [10.09, 7.06, 5.92], [7.68, 2.53, 1.26], [3.71, 8.9, 7.19], [3.82, 10.48, 2.93], [4.12, 4.32, 2.58], [5.44, 1.8, 1.55]]}}, "density": {"method": "The volume that VASP's r²SCAN+rVV10 gave after the learned potential's quench.", "known_error": "It was 4% from the measured density (root mean square) in 45 oxide glasses and dense films.", "g_per_cm3": 2.85}, "thermal_conductivity": {"method": "Calculated by the harmonic theory of Allen and Feldman, in r²SCAN+rVV10 without spin, by our plane-wave PAW DFT code. That relaxed the cell's atoms again at its volume, to 0.003 eV/Å, and found its force constants by perturbation theory, at 500 eV and Γ. They were interpolated to 4×4×4 wavevectors, with the long-ranged forces of the Born charges. A mode's diffusivity sums its couplings to the others by the heat flux, and we gave that sum's delta function a Gaussian's standard deviation of 1.4 meV, which is four spacings of the lower half of the modes. The modes have Bose–Einstein statistics, and the structure is frozen at every temperature. Anharmonicity, the long free paths of sound waves, any electrons' heat and a film's interfaces are left out.", "known_error": "It usually reads low, and it failed its check on films. For about 55 bulk oxide glasses at room temperature, it gave a median 0.8 of the measured value, and 0.65 to 1.1 for eight in ten. About a quarter of those were measured as diffusivities, which we multiplied by our own heat capacities. For 19 oxide and nitride films the median was 0.8 too, but that range was 0.5 to 1.6, and it predicted the changes between one laboratory's films no better than assuming none. In–Zn and In–Ga–Zn oxides read 0.45 to 0.75, and no oxide of Hf or Zr could be checked. Other temperatures are nearly unchecked, and the cold values can be much lower still, as Si₃N₄'s was at 100 K.", "at_300_k_w_per_m_k": 0.944, "along_x_y_and_z_at_300_k_w_per_m_k": [1.01, 0.944, 0.881], "by_temperature_w_per_m_k": {"100 K": 0.438, "150 K": 0.634, "200 K": 0.772, "250 K": 0.871, "300 K": 0.944, "400 K": 1.04, "500 K": 1.1, "600 K": 1.14}}, "dielectric_response": {"method": "Perturbation theory in r²SCAN+rVV10 by our DFT code, on a shifted 2×2×2 mesh, with the ions' part from the harmonic modes at Γ. One soft mode can dominate that part in a cell.", "known_error": "These weren't themselves checked against measurements. In 356 oxide cells both constants were a median 2% above those of a method in VASP, whose static constant erred by about 25% against measured oxides. That one was 1.6 to 1.8 times too high for five of nine films with much La or Zr, and only 0.4 to 0.6 of the four highest measured constants, those of Nb₂O₅, SrTa₂O₆, LaLuO₃ and a bismuth borate.", "electronic_dielectric_constant": 3.33, "static_dielectric_constant": 9.48, "mean_born_charges_e": {"Ca": 2.37, "N": -2.32, "O": -1.98, "Si": 3.04}}, "run_times": ["r²SCAN+rVV10 relaxation, perturbation theory with a field and Allen–Feldman sums in our DFT code (101 atoms): 439 s on 16 vCPUs (AMD EPYC)."]}